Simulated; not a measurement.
{"formula": "Mn3Cr2Si3O12", "space_group": "Ia-3d", "property": "magnetic ground state among collinear orders", "method": {"name": "r²SCAN+U (U = 1.7 eV on Mn and 1 eV on Cr)", "program": "dft", "known_error": "On oxides and halides with a U in our tests, it told rightly whether a magnet has a net moment or is an antiferromagnet in 158 of 184, missed measured ordered moments by 0.3 μB on average, and gave an order to 10 of 11 that really have none. Its competing phases and elements may have used any of our builds. Put on one zero, their energies agreed within 0.13 meV per atom in nine of ten, but about one magnetic run in fifty ended in another state."}, "notes": ["The moments are spins alone, and a site's is that within a sphere whose radius is about 0.4 of its atom's shortest bond.", "In our tests on oxides, the gap in r²SCAN with a U missed measured ones by 0.5 eV on average, and was about as often too wide as too narrow."], "caution": "Some of these results are doubtful; see the notes after them.", "structure": {"cell": {"a": 11.782}, "sites": [["Mn", "24c", 0.125, 0, 0.25], ["Cr", "16a", 0, 0, 0], ["Si", "24d", 0.375, 0, 0.25], ["O", "96h", 0.036, 0.0509, 0.6558]], "relaxed_in": "r²SCAN+U (U = 1.7 eV on Mn and 1 eV on Cr)", "starting_structure": "a calculated one from the Materials Project"}, "values": {"magnetic_order": "ferromagnetic", "kind_of_order_is_decided_in_this_method": true, "net_moment_μB_per_formula_unit": 21.0, "magnetisation_T": 1.2, "site_moments_μB": {"Mn": 4.39, "Cr": 2.45, "O": 0.04}, "list_of_orders": [{"order": "parallel spins", "energy_meV_per_magnetic_atom": 0}, {"order": "spins opposed in 1/3 of the Cr–Mn pairs at 3.29 Å, 2/3 of the Mn–Mn pairs at 3.61 Å and 1/3 at 5.51 Å", "energy_meV_per_magnetic_atom": 0.8}, {"order": "spins opposed in 1/3 of the Cr–Mn pairs at 3.29 Å, 2/3 of the Mn–Mn pairs at 3.61 Å and 2/3 at 5.51 Å", "energy_meV_per_magnetic_atom": 1.0}, {"order": "Cr opposed to Mn (spins opposed in all of the Cr–Mn pairs at 3.29 Å, none of the Mn–Mn pairs at 3.61 Å and none at 5.51 Å)", "energy_meV_per_magnetic_atom": 7.9}]}, "ground_state": {"method": "r²SCAN+U", "program": "dft", "energy_above_hull_meV_per_atom": 14}, "notes_on_the_results": {"notes": ["By their coarse meshes of k-points, the list's energies can be several meV off.", "This is the lowest state found from 74 collinear starts. The list's distances and energies, per Mn or Cr atom, are from rougher runs with fewer k-points, on the structure relaxed from parallel spins. With the full k-points, and relaxed only where that promised a gain, the best other state lies 0.8 meV per Mn or Cr atom higher. The list leaves out further states, from +1.1 up."]}}